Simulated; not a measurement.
{"formula": "P2N6H10S", "space_group": "P2_1/c", "property": "point defect", "of": {"defect": "Si on N's site", "site": ["N", "4e", 0.0125, 0.5631, 0.2424]}, "method": {"name": "HSE06 supercell at one k-point, with the atoms held where r²SCAN+rVV10 left them after a search in PBEsol, and corrected for its size", "program": "VASP 6.6.1, with our DFT code for the band gap and the permittivities, and pydefect 0.10.1 for the correction"}, "notes": ["Only the nearest neighbours are listed, so longer bonds may be left out.", "The remaining notes are on the crystal's structure and ground state.", "In a crystal of molecules, the gap in r²SCAN+rVV10 was typically 35 to 45% narrower than by G₀W₀ in our tests."], "caution": "Some of these results are doubtful; see the notes after them.", "values": {"host_band_gap_eV": 5.65, "stable_charges": [1, -1], "transition_levels": [{"charges": "+1/-1", "above_valence_band_eV": 2.88, "below_conduction_band_eV": 2.77}]}, "structure": {"cell": {"a": 9.954, "b": 7.555, "c": 9.862, "beta": 107.38}, "sites": [["P", "4e", 0.1345, 0.0851, 0.2152], ["P", "4e", 0.3074, 0.6985, 0.6583], ["N", "4e", 0.0125, 0.5631, 0.2424], ["N", "4e", 0.0803, 0.2203, 0.0761], ["N", "4e", 0.1689, 0.6159, 0.6813], ["N", "4e", 0.2995, 0.5895, 0.1267], ["N", "4e", 0.339, 0.6026, 0.523], ["N", "4e", 0.4389, 0.6881, 0.8076], ["H", "4e", -0.0053, 0.1758, -0.0031], ["H", "4e", 0.0186, 0.0389, 0.6769], ["H", "4e", 0.0581, 0.6766, 0.2208], ["H", "4e", 0.1569, 0.242, 0.5329], ["H", "4e", 0.2691, 0.542, 0.0261], ["H", "4e", 0.263, 0.5242, 0.4601], ["H", "4e", 0.2971, 0.4998, 0.2027], ["H", "4e", 0.3993, 0.6631, 0.4693], ["H", "4e", 0.4516, 0.5649, 0.8517], ["H", "4e", 0.4687, 0.2347, 0.7032], ["S", "4e", 0.2975, 0.2078, 0.3538]], "relaxed_in": "r²SCAN+rVV10", "starting_structure": "a calculated one from the Materials Project"}, "ground_state": {"method": "r²SCAN+rVV10", "program": "our DFT code", "energy_above_hull_meV_per_atom": 0, "magnetic_order": "none"}, "notes_on_the_results": {"notes": ["Charges from +1 to −1 were calculated, in a supercell of 152 atoms whose images lie 11.7 Å apart. There, at one mean-value k-point, away from Γ, VASP relaxed twelve defect structures with PBEsol, and then, with r²SCAN+rVV10, the best at each charge that the defect held. A relaxation stops, often at its first step in the second functional, once it is predicted to gain under 4 meV more in the first or 8 meV in the second, and that gain is counted. One that runs out of steps may have up to 50 meV left. The size correction (after Kumagai and Oba) uses a static permittivity of 4.4 to 6.3 by axis. Of two sites it is on the one that is lowest at a charge of −1, by 0.84 eV in PBEsol. Its other charges were started only there, and on another site its levels may differ. Of the six sites that N has, only three were calculated.", "VASP then ran HSE06 on three of the defect's structures and on the perfect cell, with the atoms held. Those are the states that were stable in r²SCAN or might become so, and the hybrid hasn't tested any other charge. The valence-band top is the perfect cell's highest level, moved by r²SCAN's step from its k-point to the true top, and the gap of 5.7 eV is HSE06's by our DFT code.", "As the Fermi level rises through the gap, the defect's charge goes from +1 to −1. (+1/−1) lies 2.88 eV above the valence-band top and 2.77 eV below the conduction-band bottom. It takes more than one electron at once (negative U), and there the charge 0 lies 0.14 eV higher.", "Counting from the valence-band top, the study from r²SCAN+rVV10's energies, in the same gap, has (+1/−1) at 2.80 eV.", "At a charge of −1, it has 2 H at 1.51 Å and 1 P at 2.22 Å, where N had 2 H at 1.02 Å and 1 P at 1.65 Å, and lies 0.6 Å off the site, and one H atom has moved 1.3 Å off its site. At a charge of +1, it has 2 H at 1.47 Å and 1 P at 2.28 Å, where N had 2 H at 1.02 Å and 1 P at 1.65 Å, and lies 0.7 Å off the site, and 3 H atoms have moved 0.9 to 1.2 Å off their sites.", "At a charge of +1 at least one starting structure didn't settle, or rearranged the whole cell, and is left out. It didn't settle on every site, so a lower one may have been missed.", "HSE06 often makes so wide a gap too narrow, by a few tenths of an eV or, in the widest, by over 2 eV, so levels may lie further from one edge or both than is given, and one just inside the true gap may be missed."], "on_the_method": {"known_error": "Only two deep acceptors' levels were checked, which were 0.06 and 0.13 eV deeper than measured."}}, "run_times": {"this_property": ["Our DFT code, r²SCAN single point, 2 runs (76 atoms): 9 s (18 k-points) and 29 s (60 k-points) on 16 vCPUs (Intel Xeon).", "Our DFT code, r²SCAN single point with band energies, 3 runs (76 atoms): from 8 s (18 k-points, bands at 5 k-points) to 42 s (18 k-points, bands at 68 k-points) on 16 vCPUs, summing to 73 s.", "Our DFT code, HSE06 single point (76 atoms, 8 k-points): 89 s on 32 vCPUs (Intel Xeon).", "Our DFT code, r²SCAN DFPT Γ-point phonons, permittivity and Born charges with their ground state (76 atoms, 18 k-points, further k-points of its own for the field's response): 4.8 min on 16 vCPUs (Intel Xeon).", "pydefect, finite-size charge corrections, 15 runs: 2 to 3 s each on 4 vCPUs, summing to 31 s.", "Its runs, timed or not, include those on the perfect crystal, and the semilocal search for the defect's structures."]}}